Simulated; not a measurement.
{"formula": "In7GaP8", "space_group": "F-43m", "property": "core-level binding energy in X-ray photoemission", "of": {"line": "In 3d5/2"}, "method": {"name": "HSE06 without the valence electrons' spin–orbit coupling, with a core electron taken out of one atom in a supercell of 64 atoms, and the valence electrons relaxed (ΔSCF)", "program": "dft", "known_error": "In our tests without moments, this calculation in HSE06 put 15 measured lines of elements past Ti too low by 0.4 to 2.8 eV, so only differences between one element's crystals should be set against measurements."}, "notes": ["The hole leaves the supercell charged. The DFT code adds 0.18 eV for its periodic images, with the electrons' permittivity of 9.7 that it gives in r²SCAN.", "Counted from the valence band's top, an energy tells as much of that top as of the atom's charge, and a spectrum that is counted from the Fermi level would lie higher.", "The sites of In are numbered as the structure lists them, and a value without a site is the mean over its atoms.", "The energies are the calculation's own, with no measured line to set their scale. In the supercell, the DFT code's search for a lower state of the electrons was off. Satellites, vibrations and surfaces are left out."], "caution": "The crystal's structure or ground state is in some doubt; see the notes after the results.", "structure": {"cell": {"a": 11.661}, "sites": [["In", "4a", 0, 0, 0], ["In", "24g", 0.0004, 0.25, 0.25], ["Ga", "4b", 0.5, 0.5, 0.5], ["P", "16e", 0.3804, 0.3804, 0.3804], ["P", "16e", 0.875, 0.875, 0.875]], "relaxed_in": "r²SCAN+rVV10", "starting_structure": "an ordered model of a disordered alloy, made by putting other elements into a structure from the Materials Project or the Crystallography Open Database and relaxing it with the learned potential PET-OMat"}, "values": {"binding_energy_from_the_valence_band_top_eV": 441.07, "binding_energy_from_the_valence_band_top_by_site_eV": {"In1": 441.02, "In2": 441.08}, "counted_from": "the valence band's top"}, "ground_state": {"method": "r²SCAN+rVV10", "program": "dft", "energy_above_hull_meV_per_atom": 14, "magnetic_order": "none"}, "notes_on_the_results": {"notes": ["The same calculation in plain r²SCAN gives a mean of 443.67 eV. Part of that difference is the core's own, and alike in all of the element's crystals.", "The remaining notes are on the crystal's structure and ground state.", "At its size, the gap in r²SCAN+rVV10 is typically 20 to 40% too narrow, by our tests, and can be under half the real one."]}, "run_times": {"this_property": ["HSE06 single point (16 atoms, 16 k-points): 20 s on 16 vCPUs (AMD EPYC).", "r²SCAN DFPT permittivity and Born charges with their ground state (16 atoms, 5×5×5 k-mesh, 7×7×7 k-mesh for the density and further k-points of its own for the field's response): 98 s on 16 vCPUs (AMD EPYC).", "pydefect, image-charge correction: 2 s on 4 vCPUs (AMD EPYC).", "HSE06 ΔSCF core-level binding energy from a ground state and a spin-polarised core-hole run, 2 runs (64 atoms, 4 k-points): 10 to 16 min each on 32 vCPUs (AMD EPYC).", "r²SCAN+rVV10 single point (16 atoms, 16 k-points): 9 s on 4 vCPUs (AMD EPYC).", "r²SCAN single point (16 atoms, 16 k-points): 7 s on 4 vCPUs (AMD EPYC).", "r²SCAN ΔSCF core-level binding energy from a ground state and a spin-polarised core-hole run, 2 runs (64 atoms, 4 k-points): 48 to 52 s each on 16 vCPUs (AMD EPYC).", "Together these used 15 vCPU-hours."]}}